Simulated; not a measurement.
{"formula": "K2GaCl4F", "space_group": "P4/mmm", "property": "effective masses", "method": {"name": "r²SCAN+rVV10 without spin–orbit coupling or phonons, as the bare bands' conductivity masses, averaged over each edge's carriers at 300 K", "program": "The DFT code and BoltzTraP2 26.3.1", "known_error": "In our tests against HSE06 with spin–orbit coupling, r²SCAN's mean masses were 8% off for the electrons of 12 semiconductors and 13% off for the holes of nine, which were mostly too light."}, "notes": ["A carrier's mass is the harmonic mean over directions.", "The distance to the next band is the least at one k-point, among the states within 0.1 eV of the edge.", "The remaining notes are on the crystal's structure and ground state.", "The gap of a halide in r²SCAN+rVV10 is typically 25 to 35% too narrow, by our tests."], "values": {"electron_mass_mₑ": 0.57, "electron_masses_by_direction_mₑ": {"in the ab plane": 0.52, "along c": 0.72}, "electron_density_of_states_mass_mₑ": 0.57, "effective_density_of_conduction_states_at_300_K_per_cm3": 1.1e+19, "conduction_bottom_at": "Γ", "distance_to_the_next_conduction_band_eV": 2.92, "hole_mass_mₑ": 1.6, "hole_masses_by_direction_mₑ": {"in the ab plane": 1.1, "along c": 10}, "hole_density_of_states_mass_mₑ": 2.1, "effective_density_of_valence_states_at_300_K_per_cm3": 7.6e+19, "valence_top_at": "Z", "distance_to_the_next_valence_band_eV": 0.32}, "structure": {"cell": {"a": 7.043, "c": 3.965}, "sites": [["K", "2e", 0, 0.5, 0.5], ["Ga", "1a", 0, 0, 0], ["Cl", "4j", 0.2347, 0.2347, 0], ["F", "1b", 0, 0, 0.5]], "relaxed_in": "r²SCAN+rVV10", "starting_structure": "a calculated one, made by putting other elements into a structure from the Materials Project or the Crystallography Open Database and relaxing it with the learned potential PET-OMat"}, "ground_state": {"method": "r²SCAN+rVV10", "program": "dft", "energy_above_hull_meV_per_atom": 10, "magnetic_order": "none"}, "run_times": {"this_property": ["r²SCAN+rVV10 single point with band energies (8 atoms, 48 k-points, bands at 40 k-points): 13 s on 4 vCPUs (Intel Xeon).", "r²SCAN+rVV10 single point with band energies, 4 runs (8 atoms, 48 k-points): from 7 s (bands at 140 k-points) to 13 s (bands at 151 k-points) on 16 vCPUs (Intel Xeon), summing to 34 s.", "BoltzTraP2, band interpolation and Boltzmann transport (8 atoms, 4 bands, 295 irreducible k-points): 4 s on 4 vCPUs (AMD EPYC).", "Together these used 10 vCPU-minutes."]}}